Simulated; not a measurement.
{"formula": "NaSi2P3", "space_group": "C2", "property": "electric field gradients and quadrupole couplings", "method": {"name": "r²SCAN", "program": "dft", "known_error": "In our tests on 74 crystals, 83 quadrupole couplings of various elements lay typically 10% from the measured ones, and within 25% four times in five, though small ones can be far off."}, "notes": ["The gradients are for atoms at rest. Vzz is the tensor's principal value of largest size. A coupling is the size of eQVzz/h, for the isotope's tabulated quadrupole moment Q (Stone, IAEA, INDC(NDS)-0833, 2021). A site's number counts its element's sites in the structure's order."], "caution": "Some of these results are doubtful; see the notes after them.", "structure": {"cell": {"a": 10.132, "b": 10.128, "c": 19.622, "beta": 97.41}, "sites": [["Na", "4c", 0.0556, 0, 0.3179], ["Na", "4c", 0.1015, 0.6263, 0.8188], ["Na", "4c", 0.1472, 0.3743, 0.1821], ["Na", "4c", 0.1916, 0.2511, 0.6812], ["Si", "2a", 0, 0.2715, 0], ["Si", "2a", 0, 0.7747, 0], ["Si", "2b", 0, 0.4001, 0.5], ["Si", "2b", 0, 0.8968, 0.5], ["Si", "4c", 0.0299, 0.6496, 0.634], ["Si", "4c", 0.037, 0.0245, 0.1339], ["Si", "4c", 0.2153, 0.2767, 0.8664], ["Si", "4c", 0.2181, 0.402, 0.3665], ["Si", "4c", 0.2473, 0.023, 0.9959], ["Si", "4c", 0.2493, 0.6484, 0.5041], ["P", "4c", 0.062, 0.1616, 0.8003], ["P", "4c", 0.089, 0.5371, 0.2985], ["P", "4c", 0.0978, 0.2677, 0.4268], ["P", "4c", 0.1026, 0.4068, 0.932], ["P", "4c", 0.1125, 0.8887, 0.9256], ["P", "4c", 0.1166, 0.779, 0.4309], ["P", "4c", 0.1342, 0.6422, 0.0733], ["P", "4c", 0.1365, 0.0321, 0.568], ["P", "4c", 0.1497, 0.5139, 0.5744], ["P", "4c", 0.1511, 0.1538, 0.069], ["P", "4c", 0.1619, 0.7868, 0.6997], ["P", "4c", 0.1895, 0.9119, 0.2015]], "relaxed_in": "r²SCAN", "starting_structure": "a guess, made by putting other elements into another crystal's structure, and relaxing or resizing it with learned potentials"}, "values": {"sites": {"Na1": {"Vzz_1e21_V_per_m2": -0.22, "asymmetry": 0.39, "Vzz_axis": "at 63° to its shortest bond (to P)", "isotope": "23Na", "quadrupole_coupling_size_MHz": 0.557, "highest_NQR_line_MHz": 0.285}, "Na2": {"Vzz_1e21_V_per_m2": -0.179, "asymmetry": 0.95, "Vzz_axis": "at 61° to its shortest bond (to P)", "isotope": "23Na", "quadrupole_coupling_size_MHz": 0.449, "highest_NQR_line_MHz": 0.256}, "Na3": {"Vzz_1e21_V_per_m2": -0.22, "asymmetry": 0.47, "Vzz_axis": "at 60° to its shortest bond (to P)", "isotope": "23Na", "quadrupole_coupling_size_MHz": 0.562, "highest_NQR_line_MHz": 0.291}, "Na4": {"Vzz_1e21_V_per_m2": -0.177, "asymmetry": 0.94, "Vzz_axis": "at 61° to its shortest bond (to P)", "isotope": "23Na", "quadrupole_coupling_size_MHz": 0.444, "highest_NQR_line_MHz": 0.252}, "Si1": {"Vzz_1e21_V_per_m2": 0.44, "asymmetry": 0.11}, "Si2": {"Vzz_1e21_V_per_m2": -0.131, "asymmetry": 0.33}, "Si3": {"Vzz_1e21_V_per_m2": -0.14, "asymmetry": 0.34}, "Si4": {"Vzz_1e21_V_per_m2": 0.44, "asymmetry": 0.1}, "Si5": {"Vzz_1e21_V_per_m2": -1.62, "asymmetry": 0.72}, "Si6": {"Vzz_1e21_V_per_m2": -1.62, "asymmetry": 0.71}, "Si7": {"Vzz_1e21_V_per_m2": -1.73, "asymmetry": 0.71}, "Si8": {"Vzz_1e21_V_per_m2": -1.74, "asymmetry": 0.71}, "Si9": {"Vzz_1e21_V_per_m2": -0.23, "asymmetry": 0.79}, "Si10": {"Vzz_1e21_V_per_m2": -0.23, "asymmetry": 0.85}, "P1": {"Vzz_1e21_V_per_m2": -6.92, "asymmetry": 0.83}, "P2": {"Vzz_1e21_V_per_m2": -7.18, "asymmetry": 0.78}, "P3": {"Vzz_1e21_V_per_m2": -6.47, "asymmetry": 0.42}, "P4": {"Vzz_1e21_V_per_m2": -6.47, "asymmetry": 0.46}, "P5": {"Vzz_1e21_V_per_m2": -5.86, "asymmetry": 0.25}, "P6": {"Vzz_1e21_V_per_m2": -5.92, "asymmetry": 0.3}, "P7": {"Vzz_1e21_V_per_m2": -6.47, "asymmetry": 0.42}, "P8": {"Vzz_1e21_V_per_m2": -6.45, "asymmetry": 0.47}, "P9": {"Vzz_1e21_V_per_m2": -5.86, "asymmetry": 0.25}, "P10": {"Vzz_1e21_V_per_m2": -5.9, "asymmetry": 0.3}, "P11": {"Vzz_1e21_V_per_m2": -6.89, "asymmetry": 0.83}, "P12": {"Vzz_1e21_V_per_m2": -7.16, "asymmetry": 0.78}}}, "ground_state": {"method": "r²SCAN", "program": "dft", "energy_above_hull_meV_per_atom": 0, "magnetic_order": "none"}, "notes_on_the_results": {"notes": ["Where the asymmetry is near 1, Vzz's sign and axis say little.", "The remaining notes are on the crystal's structure and ground state.", "At its size, the gap in r²SCAN is typically 20 to 40% too narrow, by our tests, and can be under half the real one."]}, "run_times": {"this_property": ["r²SCAN single point with electric field gradients (48 atoms, 48 k-points): 32 s on 16 vCPUs (Intel Xeon)."]}}